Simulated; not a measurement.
{"material": "amorphous SiO₂/largely crystalline HfO₂ with an oxide layer of 50% Al and 50% Po", "family": "dipole layers between amorphous silica and largely crystalline hafnia", "design": {"dopant": "Al", "codopant": "Po", "share": 50}, "added_cations_1e14_per_cm2": {"Al": 3.63, "Po": 3.63}, "method": "Learned potentials made this structure. NEP89 quenched the two films, and PET-MAD relaxed them, and then, with every mass set to 25 u, melted the middle of the stack at 5000 K, held it at 3200 K for 4.5 ps, cooled it to 1400 K in 9 ps and then to 100 K, and relaxed it. r²SCAN at 500 eV (PAW, Γ point, dipole correction) then relaxed it for up to 12 steps, towards 0.12 eV/Å. Atoms tagged 0 stayed where the potentials put them, and those tagged 2 moved as one body. The undoped stacks' and crystalline oxides' values were calculated beforehand in the DFT code, with the same PAW files. A threshold shift is the vacuum step of a blank, which is the same stack with a layer of HfO₂, less this stack's.", "check_against_measurements": "This method missed its check: for six elements, differences between mean shifts were 0.32 V off, where 0.25 was allowed and predicting no change gives 0.44. That supports a large change's direction, and not its size. The other quantities are unchecked. Measured with Al alone, in other stacks: +40 mV for each 10¹⁴/cm² (Suarez-Segovia et al., IEEE Electron Device Letters), and +0.12 V for 0.56 nm of its oxide (Zheng et al., IEEE Transactions on Electron Devices, 2022). No measured shift was compared for Po.", "limits": "There is no silicon channel, gate metal or fixed charge, and the layer was put at the interface by hand. The potentials have no explicit long-range electrostatics. PET-MAD's energies favour large dipoles more than r²SCAN's do, so it probably exaggerates differences between layers. The slab's free faces can set its gap. The melt's height is fixed by an assumed volume for each oxide, which the added thickness mostly repeats.", "note": "This is one small glass. Its step scatters from glass to glass by 0.6 to 1.2 V, depending on the layer, so only the mean of many is a prediction. A state's shares are as the DFT code divides it among the atoms, and another division would give other shares.", "zero_of_the_shifts": "The blank only adds HfO₂ to HfO₂, which should shift nothing, yet its vacuum step lies 0.26 ± 0.05 V from that of the stack with no layer, for an unknown cause. So the zero of these shifts is unsure by about that much, and those from the blank were mostly more negative than the measured ones.", "threshold_shift_of_all_cells_V": {"mean": -0.625, "standard_error": 0.078, "cells": 123, "mean_from_the_stack_with_no_layer": -0.358}, "r2SCAN": {"vacuum_step_hafnia_less_silica_eV": -0.622, "slab_gap_eV": 3.237, "highest_filled_state_shares": {"O": 0.95, "Si": 0.0, "Hf": 0.04, "Al": 0.0, "Po": 0.0}, "lowest_empty_state_shares": {"O": 0.49, "Si": 0.02, "Hf": 0.06, "Al": 0.01, "Po": 0.42}, "threshold_shift_V": -0.608, "largest_force_left_eV_per_angstrom": 0.089, "dopants": {"Al": {"effective_coordination_number": 4.25, "oxygen_bond_angstrom": 1.821, "share_of_its_oxygens_on_Si": 0.07, "share_of_its_oxygens_on_Hf": 0.87}, "Po": {"effective_coordination_number": 3.91, "oxygen_bond_angstrom": 2.113, "share_of_its_oxygens_on_Si": 0.21, "share_of_its_oxygens_on_Hf": 0.79}}, "Si_O_Si_bridges": 44, "oxygens_on_one_Si": 8, "O_O_bonds": 0}, "structure_from_the_learned_potentials": {"cell_angstrom": [10.5, 10.5, 29.0], "elements": "O Si O O Si Si O O O O O Si O Si O Si O O Si O O O O Si Si O Si O Si O Si O O O Si Si O O Si O O O Si O Si O Si Si Si O O O Si Si O O O Si O O O O O O O Si O O O O O O O O O Hf Hf O O O O O O O O Hf O O O O O O O Hf O O O O O O Hf Hf O O O O Hf O Hf Hf O O O Hf Hf O O O O Hf O O O Hf O Hf O O O Hf Hf Hf O Hf O Hf O Hf Hf Hf Hf O O Hf O Al Po O Po O O O O O Po Al Po O O O Al O O Al O O", "tags": "1000001100100110001011011011110010101011100100010011000011100010000010102122111222221221122212122111122111111221111212211121222222222211112211111111111111111111111111", "positions_angstrom": [[8.345, 9.508, 9.612], [5.124, 1.172, 6.215], [5.323, 3.706, 8.553], [8.865, 1.651, 5.918], [7.66, 2.62, 6.437], [10.136, 1.412, 6.888], [7.654, 1.934, 12.427], [4.008, 0.377, 10.368], [8.237, 4.099, 6.185], [4.528, 6.225, 8.559], [0.095, 8.139, 12.454], [8.641, 9.618, 8.045], [7.549, 8.554, 5.194], [4.859, 10.452, 11.693], [3.095, 3.144, 12.256], [0.167, 6.698, 8.579], [8.772, 8.165, 7.343], [3.753, 8.69, 9.02], [2.943, 10.025, 9.445], [9.89, 0.076, 7.767], [9.777, 4.184, 10.029], [8.533, 8.431, 16.69], [0.75, 8.021, 7.783], [9.581, 7.342, 11.537], [0.566, 0.812, 14.112], [2.434, 0.303, 8.079], [7.215, 8.799, 10.528], [8.083, 7.95, 11.583], [2.293, 3.716, 10.969], [3.313, 4.407, 9.949], [5.025, 7.752, 8.604], [9.002, 6.321, 5.375], [6.188, 2.074, 10.328], [10.246, 2.674, 7.917], [9.212, 1.87, 12.031], [6.013, 2.256, 8.75], [9.907, 0.732, 12.925], [3.163, 4.462, 7.156], [10.348, 2.738, 9.545], [1.271, 4.862, 11.565], [6.33, 9.875, 11.308], [3.552, 1.296, 5.835], [1.809, 5.321, 6.854], [6.227, 9.158, 14.885], [9.44, 5.14, 6.403], [1.423, 5.681, 8.407], [2.34, 0.419, 6.469], [10.181, 4.571, 11.56], [8.935, 7.883, 5.735], [7.305, 10.165, 7.321], [1.838, 9.536, 10.506], [9.784, 3.323, 12.49], [4.047, 4.688, 8.548], [1.264, 8.144, 6.234], [5.156, 1.198, 7.853], [0.493, 4.634, 6.133], [8.001, 5.102, 16.061], [6.176, 2.356, 11.928], [9.489, 1.657, 10.431], [9.471, 5.82, 7.881], [0.996, 1.225, 6.064], [10.416, 8.448, 5.33], [9.337, 5.822, 12.085], [2.024, 6.709, 5.987], [6.22, 2.295, 5.725], [6.49, 9.203, 6.272], [7.465, 2.416, 8.041], [5.609, 8.139, 7.128], [10.21, 7.159, 10.042], [2.268, 9.375, 5.947], [1.388, 2.642, 10.119], [5.518, 10.246, 5.538], [4.409, 5.05, 23.756], [0.405, 4.88, 15.501], [6.893, 10.298, 21.989], [8.368, 3.299, 23.376], [9.589, 6.891, 19.72], [3.105, 3.887, 15.39], [4.114, 9.354, 12.602], [1.643, 3.296, 21.99], [4.411, 8.548, 23.753], [6.89, 3.3, 21.993], [9.616, 3.307, 21.788], [4.411, 1.549, 23.753], [0.228, 8.584, 20.099], [5.778, 5.05, 22.283], [4.368, 10.301, 21.796], [3.489, 8.57, 18.809], [5.802, 3.601, 17.922], [1.643, 6.796, 21.992], [1.969, 1.544, 23.803], [9.663, 1.551, 23.742], [5.681, 1.464, 20.093], [0.53, 5.046, 22.275], [8.198, 4.829, 19.854], [7.223, 8.55, 23.804], [1.968, 5.043, 23.805], [5.956, 6.227, 17.959], [6.062, 9.826, 17.964], [8.944, 10.47, 18.672], [9.755, 3.52, 19.752], [0.533, 8.545, 22.273], [4.365, 6.801, 21.798], [10.283, 0.275, 15.457], [3.273, 3.366, 18.089], [5.562, 4.404, 15.072], [9.812, 1.193, 17.248], [3.096, 1.464, 19.813], [1.951, 8.837, 12.391], [0.533, 1.545, 22.272], [7.224, 1.548, 23.803], [1.692, 10.251, 13.692], [3.964, 6.597, 15.747], [2.848, 7.776, 17.053], [4.551, 3.065, 19.645], [1.969, 8.547, 23.804], [8.938, 2.928, 17.983], [6.892, 6.798, 21.994], [1.646, 10.296, 21.987], [4.332, 4.755, 16.928], [3.882, 9.176, 15.832], [1.066, 2.425, 17.044], [9.662, 5.051, 23.749], [7.44, 4.824, 17.996], [9.663, 8.547, 23.744], [8.369, 6.797, 23.377], [4.363, 3.304, 21.798], [9.616, 6.8, 21.788], [7.221, 5.048, 23.806], [3.114, 3.295, 23.382], [8.369, 10.297, 23.374], [5.78, 1.548, 22.282], [9.619, 10.299, 21.788], [3.116, 10.295, 23.38], [0.941, 0.307, 18.275], [9.921, 6.421, 16.098], [0.062, 1.641, 20.196], [4.766, 6.869, 19.506], [3.115, 6.795, 23.382], [5.781, 8.549, 22.281], [4.47, 10.308, 19.565], [0.387, 5.085, 20.147], [5.2, 4.987, 20.199], [4.507, 7.928, 14.239], [7.827, 0.477, 16.203], [1.355, 3.434, 15.592], [5.339, 0.195, 16.243], [1.077, 2.286, 14.327], [8.338, 9.4, 14.922], [8.657, 7.014, 14.486], [9.441, 5.929, 17.945], [8.035, 7.937, 19.311], [6.237, 7.856, 9.666], [3.343, 6.104, 18.176], [4.05, 4.576, 13.55], [7.796, 9.217, 18.161], [7.402, 5.345, 14.113], [5.159, 1.276, 12.583], [5.551, 8.604, 20.222], [2.87, 7.314, 13.297], [2.308, 1.619, 18.162], [3.831, 0.652, 17.667], [5.803, 3.848, 12.434], [10.396, 10.349, 19.74], [5.859, 6.615, 13.551], [0.981, 7.586, 16.593]]}, "structure_after_r2SCAN": {"cell_angstrom": [10.5, 10.5, 29.0], "elements": "O Si O O Si Si O O O O O Si O Si O Si O O Si O O O O Si Si O Si O Si O Si O O O Si Si O O Si O O O Si O Si O Si Si Si O O O Si Si O O O Si O O O O O O O Si O O O O O O O O O Hf Hf O O O O O O O O Hf O O O O O O O Hf O O O O O O Hf Hf O O O O Hf O Hf Hf O O O Hf Hf O O O O Hf O O O Hf O Hf O O O Hf Hf Hf O Hf O Hf O Hf Hf Hf Hf O O Hf O Al Po O Po O O O O O Po Al Po O O O Al O O Al O O", "tags": "1000001100100110001011011011110010101011100100010011000011100010000010102122111222221221122212122111122111111221111212211121222222222211112211111111111111111111111111", "positions_angstrom": [[8.334, 9.513, 9.612], [5.124, 1.172, 6.215], [5.323, 3.706, 8.553], [8.865, 1.651, 5.918], [7.66, 2.62, 6.437], [10.136, 1.412, 6.888], [7.606, 1.948, 12.426], [3.969, 0.385, 10.357], [8.237, 4.099, 6.185], [4.528, 6.225, 8.559], [0.039, 8.124, 12.457], [8.641, 9.618, 8.045], [7.549, 8.554, 5.194], [4.822, 10.441, 11.672], [3.06, 3.075, 12.228], [0.167, 6.698, 8.579], [8.772, 8.165, 7.343], [3.753, 8.69, 9.02], [2.924, 10.017, 9.433], [9.89, 0.076, 7.767], [9.788, 4.181, 10.01], [8.377, 8.387, 16.511], [0.75, 8.021, 7.783], [9.546, 7.318, 11.528], [0.494, 0.717, 14.034], [2.434, 0.303, 8.079], [7.199, 8.799, 10.517], [8.05, 7.928, 11.567], [2.278, 3.656, 10.946], [3.29, 4.374, 9.931], [5.025, 7.752, 8.604], [9.002, 6.321, 5.375], [6.171, 2.023, 10.315], [10.246, 2.674, 7.917], [9.153, 1.854, 11.992], [6.013, 2.256, 8.75], [9.851, 0.674, 12.828], [3.163, 4.462, 7.156], [10.326, 2.723, 9.536], [1.274, 4.815, 11.564], [6.299, 9.862, 11.297], [3.552, 1.296, 5.835], [1.809, 5.321, 6.854], [6.114, 9.142, 14.722], [9.44, 5.14, 6.403], [1.423, 5.681, 8.407], [2.34, 0.419, 6.469], [10.183, 4.544, 11.546], [8.935, 7.883, 5.735], [7.305, 10.165, 7.321], [1.787, 9.516, 10.45], [9.753, 3.293, 12.457], [4.047, 4.688, 8.548], [1.264, 8.144, 6.234], [5.156, 1.198, 7.853], [0.493, 4.634, 6.133], [7.83, 5.024, 15.899], [6.122, 2.347, 11.908], [9.417, 1.664, 10.389], [9.471, 5.82, 7.881], [0.996, 1.225, 6.064], [10.416, 8.448, 5.33], [9.324, 5.79, 12.048], [2.024, 6.709, 5.987], [6.22, 2.295, 5.725], [6.49, 9.203, 6.272], [7.465, 2.416, 8.041], [5.609, 8.139, 7.128], [10.198, 7.159, 10.038], [2.268, 9.375, 5.947], [1.36, 2.592, 10.108], [5.518, 10.246, 5.538], [4.258, 4.938, 23.552], [0.216, 4.798, 15.293], [6.742, 10.186, 21.784], [8.217, 3.187, 23.171], [9.433, 6.768, 19.533], [2.92, 3.889, 15.253], [4.054, 9.327, 12.535], [1.493, 3.184, 21.786], [4.26, 8.436, 23.549], [6.74, 3.188, 21.789], [9.465, 3.195, 21.584], [4.261, 1.437, 23.549], [0.062, 8.471, 19.882], [5.628, 4.938, 22.079], [4.218, 10.189, 21.592], [3.317, 8.512, 18.611], [5.649, 3.458, 17.738], [1.493, 6.684, 21.788], [1.818, 1.432, 23.599], [9.512, 1.439, 23.538], [5.524, 1.346, 19.885], [0.379, 4.934, 22.071], [8.068, 4.755, 19.673], [7.072, 8.438, 23.6], [1.817, 4.931, 23.601], [5.756, 6.071, 17.747], [5.919, 9.736, 17.748], [8.766, 10.362, 18.498], [9.619, 3.42, 19.56], [0.382, 8.433, 22.068], [4.214, 6.689, 21.593], [10.177, 0.153, 15.336], [3.103, 3.306, 17.938], [5.4, 4.287, 14.939], [9.616, 1.11, 17.095], [2.92, 1.357, 19.65], [1.902, 8.792, 12.313], [0.383, 1.433, 22.068], [7.073, 1.436, 23.599], [1.654, 10.189, 13.631], [3.833, 6.538, 15.579], [2.687, 7.705, 16.877], [4.396, 2.948, 19.462], [1.818, 8.435, 23.599], [8.702, 2.837, 17.817], [6.742, 6.686, 21.789], [1.495, 10.184, 21.783], [4.193, 4.679, 16.809], [3.753, 9.122, 15.685], [0.856, 2.4, 16.955], [9.511, 4.939, 23.545], [7.29, 4.676, 17.836], [9.513, 8.435, 23.54], [8.218, 6.685, 23.172], [4.213, 3.192, 21.594], [9.465, 6.688, 21.584], [7.071, 4.936, 23.602], [2.963, 3.183, 23.178], [8.219, 10.185, 23.169], [5.63, 1.436, 22.077], [9.468, 10.187, 21.584], [2.965, 10.183, 23.175], [0.775, 0.2, 18.079], [9.771, 6.349, 15.924], [-0.095, 1.537, 19.967], [4.592, 6.76, 19.332], [2.965, 6.683, 23.178], [5.631, 8.437, 22.077], [4.291, 10.208, 19.397], [0.252, 4.977, 19.942], [5.06, 4.876, 19.982], [4.45, 7.878, 14.128], [7.718, 0.492, 15.979], [1.195, 3.385, 15.49], [5.166, 0.147, 16.094], [0.994, 2.192, 14.26], [8.201, 9.376, 14.782], [8.502, 6.942, 14.338], [9.316, 5.81, 17.75], [7.859, 7.779, 19.104], [6.235, 7.845, 9.659], [3.155, 6.04, 18.005], [3.93, 4.568, 13.486], [7.625, 9.094, 18.014], [7.29, 5.27, 13.974], [5.132, 1.248, 12.582], [5.39, 8.498, 20.005], [2.834, 7.235, 13.126], [2.113, 1.53, 18.022], [3.692, 0.626, 17.483], [5.708, 3.841, 12.331], [10.23, 10.234, 19.552], [5.753, 6.525, 13.464], [0.828, 7.524, 16.37]]}, "run_times": ["melt and quench of 2 cells with the learned potential PET-MAD, 64 runs (166 atoms): 2,505 to 5,119 s each on 4 vCPUs (AMD EPYC, Intel Xeon).", "r²SCAN relaxation, 127 runs (166 atoms): 404 to 3,787 s each on 16 vCPUs (AMD EPYC, Intel Xeon).", "HSE06 single point, 4 runs (166 atoms): 652 to 1,815 s each on 16 vCPUs (AMD EPYC, Intel Xeon)."]}